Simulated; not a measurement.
{"material": "amorphous SiO₂/largely crystalline HfO₂ with an oxide layer of 50% Ga and 50% Gd", "family": "dipole layers between amorphous silica and largely crystalline hafnia", "design": {"dopant": "Ga", "codopant": "Gd", "share": 50}, "added_cations_1e14_per_cm2": {"Ga": 3.63, "Gd": 3.63}, "method": "Learned potentials made this structure. NEP89 quenched the two films, and PET-MAD relaxed them, and then, with every mass set to 25 u, melted the middle of the stack at 5000 K, held it at 3200 K for 4.5 ps, cooled it to 1400 K in 9 ps and then to 100 K, and relaxed it. r²SCAN in VASP at 420 eV (PAW, Γ point, dipole correction) then relaxed it for up to 12 steps, towards 0.12 eV/Å. Atoms tagged 0 stayed where the potentials put them, and those tagged 2 moved as one body. A threshold shift is the vacuum step of a blank, which is the same stack with a layer of HfO₂, less this stack's. The learned potential is poor for open 4f shells, so it melted Y in place of Gd, and only the DFT relaxation tells the two apart. There Gd is trivalent, with its 4f electrons held in the core, so their levels are left out of the gap. Our DFT code has no PAW file of Eu, Gd or Yb with 4f in the core, so VASP calculated these cells. The undoped ones are our DFT code's.", "check_against_measurements": {"summary": "This method missed its check against measured shifts twice. At first, against the stack with no layer, only three of La, Al, Y, Mg and Sc had the right sign, where four were asked. The blank was brought in after that, and Ti, Ta, Sr and three lanthanides were tried, the last with Y standing in for them in the melt. Differences between layers were then 0.32 V off (root mean square), where 0.25 was allowed and predicting no change gives 0.44. Against the blank, ten of the 11 shifts were too negative, and two of the three measured as positive weren't reproduced. The most negative shift was about twice the largest reported for it, and for the four new elements with negative measured shifts, differences were no better than predicting none. So the check supports a large change's direction, and not its size. Most measured doses are unknown, and two values are inferred from abstracts. The other elements, and the gap, thickness and energy, are unchecked.", "properties": {"threshold shift": {"bar": "missed, with differences between layers 0.32 V off, where 0.25 was allowed and predicting no change gives 0.44, and two of three measured positive shifts not reproduced", "least_change_taken_as_resolved": "0.75 V"}}}, "limits": "There is no silicon channel, gate metal or fixed charge, and the layer was put at the interface by hand. The potentials have no explicit long-range electrostatics. PET-MAD's energies favour large dipoles more than r²SCAN's do, so it probably exaggerates differences between layers. The slab's free faces can set its gap. The melt's height is fixed by an assumed volume for each oxide, which the added thickness mostly repeats.", "zero_of_the_shifts": "The blank only adds HfO₂ to HfO₂, which should shift nothing, yet its vacuum step lies 0.26 ± 0.05 V from that of the stack with no layer, for an unknown cause. So the zero of these shifts is unsure by about that much, and those from the blank were mostly more negative than the measured ones. This layer's mean shift is negative from the blank and positive from the stack with no layer, so the calculation doesn't show which way it moves a threshold.", "cells": 127, "threshold_shift_V": {"mean": -0.247, "standard_error": 0.072}, "added_thickness_angstrom": {"mean": 2.367, "standard_error": 0.026}, "slab_gap_r2SCAN_plus_HSE06_opening_eV": {"mean": 5.051, "standard_error": 0.057}, "energy_per_cation_from_crystalline_oxide_eV": {"mean": 0.031, "standard_error": 0.03}, "single_cells_shifts_V": [-0.02, 0.09, 1.1, 0.02, 0.63, 0.42, -2.87, -1.01, -0.56, 0.2, 0.23, -0.27, -0.67, -0.04, 0.73, 0.18, -0.2, 0.19, 0.16, -0.33, -1.25, -0.21, 0.55, -1.48, -0.32, 1.03, -1.31, -0.89, -0.88, 0.15, -0.74, -1.46, 0.6, 0.4, 0.89, -0.26, -1.11, -0.15, 0.04, 0.28, -0.21, 0.59, -0.61, -0.76, -2.35, 0.52, 1.0, 0.09, -0.14, -0.71, 0.76, -0.09, -2.3, 0.93, 0.45, -0.97, 0.8, -0.66, -1.38, 1.09, -0.44, -0.62, -0.57, -1.04, -1.82, 2.49, -1.0, -0.68, -0.83, -0.55, 0.87, 0.11, -0.29, -0.1, -0.14, -1.69, -0.52, -0.18, 0.75, 0.17, 0.7, -0.42, -0.13, -1.08, 0.1, -0.18, -0.64, -0.85, -0.55, -0.3, -0.64, -0.27, 1.05, -0.34, 0.25, -0.44, 0.06, -1.19, -1.11, -0.65, -0.91, 1.07, 0.13, 0.14, -1.14, -0.72, -0.76, 0.5, 0.24, 0.52, -0.81, 0.54, -0.32, -0.85, -0.5, -0.03, -0.74, -0.89, 0.85, 0.01, -1.18, 0.99, -1.64, -0.28, -0.27, 0.71, -1.22], "report": "Means over 127 cells, each ± its standard error. Learned potentials melted, quenched and relaxed them, and r²SCAN relaxed their middles further.\nLeft out: 1 because the gap was under 0.2 eV.\nThreshold shift from the blank: −0.25 ± 0.07 V. Single cells scatter by 0.81 V, with quartiles of −0.75, −0.26 and +0.24 V.\nThat is a dipole of −0.09 ± 0.03 D for each added cation, counted positive where the hafnia's side is positive.\nFrom the stack with no layer, the shift would be +0.02 ± 0.08 V. The check against measurements didn't settle which zero is better. The two zeros give opposite signs here.\nFormal ionic charges on the same atoms, with no electronic screening, would give −0.59 ± 0.31 V from the blank.\nNo measured shift was compared for Ga.\nMeasured with Gd alone, in other stacks: about −0.35 V from a cap of unknown dose, though +0.11 V without the gate's silicon overlayer (Caraveo-Frescas et al., Applied Physics Letters, 2012).\nGa: effective coordination number 4.0, with Ga–O bonds of 1.87 Å. Of its oxygens, 36% also bind Si and 57% Hf. Its depths have a standard deviation of 2.0 Å.\nGd: effective coordination number 5.2, with Gd–O bonds of 2.29 Å. Of its oxygens, 46% also bind Si and 55% Hf. Its depths have a standard deviation of 1.8 Å.\nAgainst the stack with no layer, Si–O–Si bridges change by −2.5 ± 0.2 a cell, and oxygens on just one Si by +5.1 ± 0.4. Against the blank, whose HfO₂ itself opens about two bridges, they change by −0.5 ± 0.2 and +1.0 ± 0.4.\nCells with an O–O bond: 1.\nThickness added to the stack with no layer: +2.37 ± 0.03 Å. The melt was held 2.40 Å taller, by an assumed 33.1 Å³ for each added cation with its oxygen, so this thickness mostly repeats an input.\nGap of the whole slab: 5.05 ± 0.06 eV, against 5.09 in the blank. It is r²SCAN's mean of 3.87 eV, plus the 1.18 eV that HSE06 adds in 4 of the cells.\nIn r²SCAN the highest filled state lies 92% on O, with 27% in the two unmelted outer layers. In r²SCAN the lowest empty state lies 46% on Hf, 27% on O, 15% on Ga, 9% on Gd, with 36% in the two unmelted outer layers. A state's shares are of its weight inside VASP's PAW spheres, and another division would give other shares.\nEnergy to take in a cation from Ga₂O₃ (space group 12, relaxed in r²SCAN in VASP) and Gd₂O₃ (space group 206, relaxed in r²SCAN in VASP): +0.03 ± 0.03 eV. It includes what the fast quench leaves in the glass.\nThe learned potential is poor for open 4f shells, so it melted Y in place of Gd, and only the DFT relaxation tells the two apart. The undoped ones are our DFT code's.\nr²SCAN's root mean square force on the melted atoms was 0.27 eV/Å before it relaxed them. The largest force left in a cell has a median of 0.17 eV/Å, and is at most 2.89.", "run_times": ["melt and quench of 2 cells with the learned potential PET-MAD, 64 runs (164 atoms): 2,057 to 6,006 s each on 4 vCPUs (AMD EPYC, Intel Xeon).", "r²SCAN relaxation in VASP, 128 runs (164 atoms): 803 to 10,857 s each on 16 vCPUs (AMD EPYC, Intel Xeon).", "HSE06 single point in VASP, 4 runs (164 atoms): 1,574 to 2,315 s each on 16 vCPUs (AMD EPYC, Intel Xeon)."]}